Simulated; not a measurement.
{"formula": "MgPt4ZnGa2", "space_group": "R-3m", "property": "Bader charges", "method": {"name": "r²SCAN, with Bader's analysis of the density", "program": "our DFT code", "known_error": "In our tests on over 100 crystals, our DFT code's and VASP's mean charges of an element differed by 0.01 e in the median, and by about 0.3 e at most, in perchlorates, where our DFT code's match a calculation with all the electrons."}, "notes": ["Sites are numbered by element in the order of the structure's list, and are given only where an element's atoms differ by 0.05 e or more.", "A Bader charge is not an oxidation state: in a salt it's usually smaller, and in an alloy it also counts how the atoms share the space.", "Our own script averages the atoms' charges, and gives any maximum of the density on a bond between two like atoms of a non-metal or metalloid to those atoms.", "Electrons between the atoms, as in an electride, count as an atom's unless the density has a maximum there.", "The values leave out spin–orbit coupling."], "values": {"mean_charges_e": {"Mg": 1.65, "Pt": -0.99, "Zn": 0.7, "Ga": 0.8}, "charges_of_unlike_sites_e": {"Pt1": -0.82, "Pt2": -1.15}, "mean_basin_volumes_Å3": {"Mg": 5.0, "Pt": 20.2, "Zn": 9.8, "Ga": 11.2}}, "structure": {"cell": {"a": 4.368, "c": 21.417}, "sites": [["Mg", "3a", 0, 0, 0], ["Pt", "6c", 0, 0, 0.1281], ["Pt", "6c", 0, 0, 0.3803], ["Zn", "3b", 0, 0, 0.5], ["Ga", "6c", 0, 0, 0.2532]], "relaxed_in": "r²SCAN", "starting_structure": "a calculated one from the Alexandria database"}, "ground_state": {"method": "r²SCAN", "program": "our DFT code", "energy_above_hull_meV_per_atom": 86, "magnetic_order": "none"}, "run_times": {"this_property": ["Our DFT code, r²SCAN single point with Bader charges (8 atoms, 864 k-points): 26 s on 4 vCPUs (AMD EPYC)."]}}